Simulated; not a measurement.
{"material": "amorphous Hf₅₇Zr₂₇Si₁₆ oxynitride with 18% N", "family": "amorphous high-κ oxides", "design": {"base": "Hf", "second": "Zr", "second_percent": 27, "third": "Si", "third_percent": 16, "fourth": null, "fourth_percent": 0, "nitrogen": 18}, "nominal_atomic_percent": {"Hf": 20.11, "N": 11.65, "O": 53.07, "Si": 5.64, "Zr": 9.52}, "method": "One cell of this glass, which learned potentials quenched from the melt and DFT then relaxed. One cell's values scatter about the glass's. Springs kept the hot anions from pairing. So fast a quench leaves more disorder than a real glass has, and the composition may really crystallise or unmix. VASP then calculated the cells in r²SCAN+rVV10 at one k-point, without spin. A cell counts as relaxed if no force is over 0.15 eV/Å. A learned potential proposes how the ions follow a strain or a field, and directions in which it slides are pinned. That can leave one cell's modulus a fifth too high. The moduli are Voigt's averages, an upper bound. Neighbours are counted within 1.32 times the cation's usual distance to its three nearest anions, and their means are over the cations. The mean bond length averages each kind of bond's median. The formation energy is from the elements' crystals and molecules, whose runs had their own cutoff and k-meshes, with no correction. The electrons' responses are plain r²SCAN's. The spectrum is of independent electrons on a finer mesh, with the empty bands raised by HSE06's shift. Tauc's line is fitted where α is 30,000 to 200,000 per cm, and no gap is given where it ends well below the cells' lowest transitions. The index is at 633 nm, from ε∞ in a finite field, with that spectrum's dispersion.", "check_against_measurements": {"summary": "Against measurements on dense films and bulk glasses of oxides and oxynitrides, this method's mean error, and its root-mean-square error in a change, were: density 1% low and 5% (45 cases); Young's modulus 18% low and 21% (29 cases); index 1% high and 3% (34 cases); dielectric constant κ 3% low and 37% (76 cases); Tauc gap 13% low and 23% (31 cases, and 1 with no value). Over amorphous materials of all sorts, they were 1% high and 2% for 50 bond lengths, and 1% high and 13% for 53 coordination numbers. No formation energy or thermal conductivity was compared.", "properties": {"density": {"bar": "met", "least_change_taken_as_resolved": "12%"}, "Young's modulus": {"bar": "missed, with an error in a change of 21% (23% among films), against a bar of 11% and 64% for predicting no change", "least_change_taken_as_resolved": "26%"}, "refractive index": {"bar": "missed, with an error in a change of 4.1% among films, against a bar of 3.5% and 19% for predicting no change", "least_change_taken_as_resolved": "7%"}, "dielectric constant κ": {"bar": "missed, with an error in a change of 37% (45% among films), against a bar of 15% and 90% for predicting no change", "least_change_taken_as_resolved": "57%"}, "Tauc gap": {"bar": "missed, with an error in a change of 23%, against a bar of 9% and 39% for predicting no change", "least_change_taken_as_resolved": "26%"}, "mean bond length": {"bar": "missed, with an error in a change of 2.7% among films, against a bar of 2% and 22% for predicting no change", "least_change_taken_as_resolved": "4%"}, "mean coordination number": {"bar": "missed, with an error in a change of 13% (15% among films), against a bar of 10% and 69% for predicting no change", "least_change_taken_as_resolved": "17%"}}}, "atoms_in_the_cell": {"Hf": 20, "N": 12, "O": 54, "Si": 6, "Zr": 10}, "density_g_per_cm3": 7.37, "youngs_modulus_gpa": 164.57, "mean_coordination": 6.0, "mean_bond_length_angstrom": 2.078, "formation_energy_ev_per_atom": -3.184, "static_dielectric_constant": 19.082, "refractive_index": 2.162, "tauc_gap_ev": 4.099, "bulk_modulus_gpa": 127.451, "shear_modulus_gpa": 64.045, "electronic_dielectric_constant": 4.492, "hse06_gap_between_levels_at_gamma_ev": 3.88, "failures": [], "structure_from_the_learned_potential": {"cubic_cell_side_angstrom": 10.87, "positions_angstrom": {"Hf": [[8.112, 10.486, 8.001], [7.998, 2.921, 2.364], [2.546, 2.917, 10.003], [2.285, 5.026, 5.913], [4.221, 9.742, 3.27], [9.244, 8.467, 5.569], [7.211, 10.829, 0.255], [10.126, 9.577, 2.601], [1.56, 8.622, 4.682], [2.353, 7.932, 7.902], [5.258, 10.002, 6.228], [6.632, 7.551, 3.041], [0.056, 2.51, 7.196], [4.977, 6.788, 6.027], [2.922, 1.38, 5.032], [1.967, 0.53, 1.787], [1.01, 4.199, 2.339], [9.79, 5.068, 4.47], [6.16, 5.504, 0.752], [9.5, 7.984, 9.361]], "N": [[9.561, 0.863, 7.114], [6.024, 3.952, 2.343], [9.744, 10.64, 4.489], [9.148, 8.804, 7.624], [0.958, 1.174, 5.723], [9.062, 6.427, 5.829], [1.118, 1.745, 8.948], [3.621, 5.9, 7.344], [9.892, 3.22, 5.514], [7.781, 6.503, 1.618], [4.859, 6.924, 1.942], [7.986, 4.26, 4.03]], "O": [[1.526, 2.3, 3.172], [9.914, 3.362, 8.997], [5.556, 0.135, 4.438], [6.945, 2.061, 7.655], [1.236, 10.027, 3.08], [4.462, 4.199, 0.144], [7.007, 4.497, 10.14], [7.936, 4.304, 7.293], [3.368, 9.775, 1.367], [8.165, 1.681, 3.992], [10.643, 8.044, 3.994], [2.958, 3.216, 5.645], [5.321, 8.394, 4.701], [10.018, 3.311, 2.766], [1.196, 0.023, 10.747], [3.143, 7.501, 9.727], [0.808, 3.223, 0.456], [0.984, 4.852, 4.318], [8.581, 0.94, 9.728], [7.411, 9.92, 5.905], [3.572, 0.832, 3.114], [0.539, 7.229, 8.755], [5.882, 3.447, 5.184], [1.949, 9.827, 8.375], [3.12, 9.988, 5.071], [10.682, 0.8, 1.78], [6.024, 10.529, 8.051], [5.661, 9.724, 10.632], [3.123, 2.034, 0.869], [10.007, 5.955, 10.783], [4.236, 8.447, 7.061], [4.199, 0.908, 6.606], [2.556, 5.43, 2.111], [6.613, 1.327, 1.892], [8.219, 9.41, 9.978], [9.98, 8.141, 1.133], [2.06, 4.901, 9.74], [8.888, 6.234, 8.574], [6.157, 6.034, 4.354], [6.624, 6.589, 7.09], [10.336, 5.751, 2.46], [8.431, 10.45, 1.845], [1.764, 7.179, 6.049], [3.698, 5.838, 4.479], [6.072, 1.767, 10.284], [8.753, 2.777, 0.489], [8.209, 8.633, 3.721], [5.456, 6.702, 10.152], [6.062, 9.435, 2.406], [2.871, 7.919, 3.291], [0.334, 9.385, 6.219], [0.823, 4.49, 7.312], [3.455, 0.829, 9.48], [4.039, 3.331, 8.654]], "Si": [[9.478, 6.579, 1.338], [10.58, 0.012, 6.018], [6.326, 4.447, 3.992], [8.112, 5.934, 7.154], [3.514, 6.445, 2.933], [1.933, 0.259, 9.281]], "Zr": [[5.062, 2.485, 1.132], [10.519, 1.765, 3.998], [7.881, 3.041, 9.281], [4.43, 8.344, 0.238], [7.816, 2.829, 5.807], [10.425, 1.716, 10.704], [5.032, 1.545, 8.336], [0.123, 5.252, 9.154], [7.41, 10.627, 3.758], [4.021, 5.515, 9.272]]}}, "structure_relaxed_by_dft": {"cubic_cell_side_angstrom": 10.859, "positions_angstrom": {"Hf": [[8.114, 10.54, 7.965], [8.013, 2.913, 2.363], [2.619, 2.954, 10.018], [2.207, 5.081, 5.924], [4.214, 9.73, 3.279], [9.198, 8.45, 5.565], [7.237, 10.839, 0.229], [10.113, 9.538, 2.588], [1.527, 8.64, 4.693], [2.328, 7.95, 7.927], [5.253, 9.998, 6.232], [6.606, 7.509, 3.09], [0.348, 2.588, 7.023], [4.953, 6.766, 6.025], [2.89, 1.353, 5.044], [1.974, 0.507, 1.761], [1.013, 4.194, 2.328], [9.788, 5.077, 4.455], [6.14, 5.47, 0.773], [9.469, 7.965, 9.348]], "N": [[9.553, 0.944, 7.026], [6.023, 3.915, 2.367], [9.697, 10.565, 4.451], [9.103, 8.821, 7.609], [0.942, 1.042, 5.609], [8.991, 6.421, 5.798], [1.159, 1.803, 8.907], [3.603, 5.879, 7.321], [9.962, 3.211, 5.458], [7.751, 6.448, 1.662], [4.85, 6.888, 1.967], [7.994, 4.224, 4.053]], "O": [[1.573, 2.327, 3.205], [9.958, 3.364, 8.996], [5.544, 0.113, 4.431], [7.005, 2.02, 7.672], [1.231, 9.998, 3.072], [4.429, 4.162, 0.161], [6.943, 4.504, 10.091], [7.959, 4.266, 7.274], [3.341, 9.752, 1.38], [8.216, 1.657, 3.954], [10.626, 8.002, 3.989], [2.38, 3.075, 6.062], [5.309, 8.37, 4.71], [10.026, 3.308, 2.748], [1.199, 0.073, 10.698], [3.167, 7.508, 9.708], [0.841, 3.273, 0.426], [1.006, 4.895, 4.284], [8.629, 0.958, 9.695], [7.392, 9.921, 5.895], [3.573, 0.835, 3.113], [0.534, 7.273, 8.81], [5.886, 3.349, 5.198], [1.962, 9.863, 8.339], [3.095, 10.037, 5.079], [10.697, 0.808, 1.781], [6.016, 10.533, 8.047], [5.65, 9.76, 10.643], [3.119, 2.022, 0.888], [9.925, 5.951, 10.754], [4.208, 8.445, 7.044], [4.208, 0.957, 6.589], [2.53, 5.458, 2.086], [6.635, 1.294, 1.907], [8.217, 9.429, 9.954], [9.935, 8.112, 1.125], [2.097, 4.907, 9.658], [8.882, 6.224, 8.539], [6.129, 5.976, 4.39], [6.573, 6.521, 7.124], [10.319, 5.728, 2.436], [8.43, 10.419, 1.824], [1.753, 7.188, 6.062], [3.666, 5.756, 4.481], [6.092, 1.775, 10.291], [8.75, 2.799, 0.474], [8.179, 8.602, 3.704], [5.476, 6.727, 10.184], [6.032, 9.388, 2.41], [2.888, 7.905, 3.359], [0.288, 9.356, 6.22], [0.669, 4.688, 7.256], [3.482, 0.873, 9.473], [4.11, 3.363, 8.642]], "Si": [[9.433, 6.55, 1.336], [10.513, 10.854, 5.99], [6.329, 4.385, 4.032], [8.085, 5.901, 7.141], [3.502, 6.427, 2.943], [1.96, 0.316, 9.238]], "Zr": [[5.064, 2.438, 1.176], [10.525, 1.706, 3.92], [7.92, 3.072, 9.27], [4.446, 8.341, 0.241], [7.928, 2.757, 5.833], [10.45, 1.76, 10.605], [5.073, 1.568, 8.326], [0.128, 5.241, 9.175], [7.402, 10.612, 3.714], [4.08, 5.515, 9.233]]}}, "run_times": ["melt and quench on the learned potential PET-MAD-S 1.6 (with VASP's single points, to correct its pressure), 6 runs (102 to 105 atoms): 4,093 to 10,891 s each on 4 vCPUs (AMD EPYC, Intel Xeon).", "r²SCAN+rVV10 relaxation in VASP, 6 runs (102 to 105 atoms): 217 to 1,092 s each on 16 vCPUs (AMD EPYC, Intel Xeon).", "r²SCAN response to a field in VASP, 4 runs (102 atoms): 1,118 to 1,822 s each on 16 vCPUs (AMD EPYC).", "r²SCAN+rVV10 force constants in VASP, 4 runs (102 atoms): 279 to 1,154 s each on 16 vCPUs (AMD EPYC).", "r²SCAN+rVV10 elastic constants in VASP, 6 runs (102 to 105 atoms): 766 to 1,476 s each on 16 vCPUs (AMD EPYC, Intel Xeon).", "HSE06 levels in VASP, 4 runs (102 atoms): 190 to 318 s each on 16 vCPUs (AMD EPYC, Intel Xeon).", "r²SCAN optical spectrum in VASP, 4 runs (102 atoms): 424 to 794 s each on 16 vCPUs (AMD EPYC, Intel Xeon)."]}